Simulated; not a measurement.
{"title": "A matched pair for the selective deposition of Ru: RuCpEt(CO)₂, with no inhibitor, on oxidised Ru and on SiO₂", "precursor": "RuCpEt(CO)₂ [dicarbonyl(cyclopentadienyl)(ethyl)ruthenium]", "co-reactant": "H₂ [hydrogen]", "series": ["Selective deposition: RuCpEt(CO)₂ [dicarbonyl(cyclopentadienyl)(ethyl)ruthenium], with no inhibitor, on two surfaces. The first is each member in turn, and the second is amorphous SiO₂ with 4.1 OH per nm²", "Selective deposition: each precursor, with no inhibitor, on two surfaces. The first is a disordered RuO₂ layer on Ru(0001), with 3.8 OH per nm² (a model of ruthenium's native oxide), and the second is amorphous SiO₂ with 4.1 OH per nm²"], "method": "Plane-wave PAW DFT, on periodic slabs. Learned potentials quenched any glass and proposed the poses and paths, and r²SCAN+rVV10 refined the lowest, so it gives the structures, bond lengths and charges. The other functionals' energies are single points on those structures, with hybrids only where the slab has a gap. A lower pose or path may exist, and only a few sorts of first reaction were searched.", "known_errors": "Such calculations failed our test of whether they predict a measured selectivity. A kinetic rule, which we fixed beforehand, turned their energies into a call of growth on one surface, on the other, or with no selectivity. It was right for 22 of 50 published cases (44%), where always saying “no selectivity” is right for 25. Of the 25 selective cases it got 6 and had 3 backwards, and it called 9 of the other 25 selective. Where all the functionals agreed it was right for 19 of 38. On 24 further cases it got 11, as does that same guess. This tests the slabs, the energies and that rule together, and says nothing of any one energy's accuracy. The simpler comparisons of rates that are given here weren't tested themselves, and neither they nor the methods' agreement should be read as a forecast of whether or where a film grows. Each surface is one small, ideal patch, which is taken to stay as it is. A rate is that of the most reactive site that was found, however scarce, so a face with few such sites can seem as reactive as one with many. Steps, grain boundaries, dirt, later reactions, the precursor's decomposition in the gas and the growth of nuclei are left out, so a ratio of first steps' rates isn't a film's selectivity. This method's transition states missed our check against measurements: r²SCAN+rVV10 put 18 of 19, mostly of small molecules on silicon and metals, lower against the gas than experiments do, and was off by 0.38 eV on average (76% of their mean size, or 3.7 decades in a rate at 250 °C), and rev-vdW-DF2 by 0.30 eV (59%). A second check judged r²SCAN+rVV10's mean errors by pass marks that we fixed beforehand. Its measurements are mostly of small molecules, and its desorptions mostly of weakly bound ones, near 200 K. The 55 free-energy barriers to desorption from metals were 22% off, mostly too high, which passes, but is no better than guessing one value for all (rev-vdW-DF2 was 30% off, mostly too low, and misses). Without Au and Ag r²SCAN+rVV10's error is 32%, which would miss. The 31 on bare oxides and graphite were 18% off, which passes (rev-vdW-DF2 was 29% off, and misses). The 20 prefactors of desorption were 1.5 decades off, mostly too high, which only just passes, but is no better than guessing one value for all. The 16 free-energy barriers to a first reaction on metals were 26% off, mostly too low, which misses (rev-vdW-DF2 was 26% off, mostly too low, and misses). The 14 free-energy barriers to a layer's decomposition on metals were 51% off, mostly too high, which misses, and is no better than guessing one value for all (rev-vdW-DF2 was 50% off, and misses). The worst was four times too high, in a perfect layer that left its fragments no free site, and 3 more layers gave no value. The 10 chances that a precursor reacts at a collision were 4.2 decades off, too high in 8, which misses, and is no better than guessing one value for all (rev-vdW-DF2 was 4.0 decades off, too high in 8, and misses). About half of those references are our estimates from the dose that saturates a face, whereas the calculation is for its best site. The 12 chances that H₂ or CH₄ reacts at a collision with a metal were 1.6 decades off, too high in 12, which passes (rev-vdW-DF2 was 1.0 decades off, too high in 10, and passes). The 43 full layers' densities were 27% off, which misses. On metals the outcome was right for 42 of 43 molecules that react on heating, and 18 of 27 that leave whole, which misses. Another 5 of its slowest cases hadn't ended. No rate was checked for a precursor of Mo, Ru or Hf, on a native oxide, or for any precursor on a layer. The SiO₂ slab isn't in its lowest form. The values here count from the slab as it was prepared, unless they say otherwise.", "definitions": "Energies are electronic ones, in eV, with no zero-point term. A binding energy, a top and a reaction energy count from the surface and the molecule apart, and are negative where they lie lower. A reaction's top is its highest saddle, or what stands in for one, and its products may lie higher still. Its barrier is that top above the whole molecule's bound state, as it's given. No barrier was searched between that state and the gas or a path's start, so the desorption barrier is taken as the binding's size. A reaction's values are those of the site where its path was followed, and its product may lie lower at another. A table of the fastest reaction's rates takes each method's own fastest at each temperature. A star marks what is bound to the surface, and ·H a molecule or ligand that has taken up a hydrogen.", "rates": {"about": "Rates are by transition-state theory, from each named method's energies on r²SCAN+rVV10's structures, with a value for each temperature. The spread is the range of the methods' logarithms. rev-vdW-DF2 and optB88-vdW are close kin, so their agreement shows little. Gases are ideal, with their translation, rigid rotation, symmetry number and spin. Calculated vibrations are r²SCAN+rVV10's harmonic ones, of the whole molecule and of the surface's light atoms that it engages. A small imaginary one counts as real, and any under 50 cm⁻¹ is raised to that. Estimated vibrations come from a rule of ours, which turns a gas's rigid motions into soft vibrations and is fitted to calculated ones, so their prefactors are only typical ones. On 919 calculated states, most of them outside that fit, it misses the free energy's thermal part by 12% on average (about 13-fold in a rate at 280 °C), and by far more with bulky ligands, so it's shifted to match a like calculated state where there is one. Where H₂ meets a precursor's fragment, the estimate for a top or an added product is instead the median of the like calculated ones, which misses those by 7% on average. Every site is taken to cover 0.2 nm², to match the calculated one, to ignore its neighbours and to trap each molecule that strikes it while it's empty. Desorption follows from that by detailed balance. “At once” marks a constant over kT/h, about 10¹³ s⁻¹, where this theory fails and no spread is given. A reaction's rate is how fast an unreacted site is converted for good, if that were its only reaction. A product can fall back until its by-product leaves, or until a further step uses it up, which is assumed to take a second. Only the time that a site spends unreacted is counted, so a rate can exceed that step's. The rate includes the wait for a molecule, so it can't exceed the collisions, and methods that all reach that limit may still differ on the barrier. Tunnelling, other conformers and a weakly bound molecule's free gliding are left out, so the spread isn't the whole error. These are single steps on an ideal face, and not rates of growth.", "celsius": [150, 250, 350], "pressures_Pa": {"precursor": 10, "co-reactant": 100}}, "surfaces": {"oxidised Ru": {"is": "a disordered RuO₂ layer on Ru(0001), with 3.8 OH per nm² (a model of ruthenium's native oxide)", "note": "This is one patch of 1.6 nm², whose sites differ from each other and from other patches', and it has many forms of much the same energy. Its thickness and oxygen content were set, and not calculated. In r²SCAN+rVV10 some of its Ru have weak moments, which weren't checked against a measurement.", "work_function_eV": {"r²SCAN+rVV10": 5.54}}, "SiO₂": {"is": "amorphous SiO₂ with 4.1 OH per nm²", "note": "This is one patch of 1.5 nm² of one glass, whose sites differ from each other and from other patches'. It has strained small rings, and hollows about 5 Å deep.", "slab's_band_edges_from_the_vacuum_eV": {"r²SCAN+rVV10": {"highest_filled": -8.15, "lowest_empty": -1.93}, "HSE06-D3(BJ)": {"highest_filled": -9.09, "lowest_empty": -1.75}}}}, "precursor_on_the_clean_surfaces": {"oxidised Ru": {"cell": "1.57 nm², 132 atoms before the gas, 1×1 k-points and 540 eV", "whole_molecule": {"held_by": "1 hydrogen bond between its O and the face's H", "shortest_distances_Å": {"its O to the face's H": 2.25}, "bader_charge_of_the_bound_molecule_e": 0.07, "binding_energy_eV": {"r²SCAN+rVV10": -1.13, "rev-vdW-DF2": -0.82, "optB88-vdW": -1.09, "spread": "0.31 eV (27%)"}, "vibrations": "calculated", "desorption": {"log10_prefactor_per_second_at_250_C": 18.1, "log10_rate_constant_per_second": {"r²SCAN+rVV10": [6.0, 8.3, 9.9], "rev-vdW-DF2": [9.6, 11.3, 12.4], "optB88-vdW": [6.4, 8.7, 10.2], "spread": [3.6, 3.0, 2.5]}}}, "fastest_reaction_by_r²SCAN+rVV10_at_250_C": {"equation": "RuCpEt(CO)₂ → C₉H₉O₂Ru* + H*, by C–H scission", "doubts": ["Some of these results are doubtful; see the notes after them."], "sort": "scission of one of its C–H bonds", "lengths_at_its_top_Å": {"C–H, parting": 1.31, "H–O, forming": 1.26}, "bader_charge_of_the_gas's_atoms_at_its_end_e": 1.5, "barrier_eV": {"r²SCAN+rVV10": 0.84, "rev-vdW-DF2": 0.61, "optB88-vdW": 0.65, "spread": "0.23 eV (27%)"}, "top_eV": {"r²SCAN+rVV10": -0.29, "rev-vdW-DF2": -0.2, "optB88-vdW": -0.44, "spread": "0.24 eV (83%)"}, "reaction_energy_eV": {"r²SCAN+rVV10": -1.74, "rev-vdW-DF2": -1.43, "optB88-vdW": -1.7, "spread": "0.31 eV (18%)"}, "vibrations": "calculated", "log10_prefactor_per_second_at_250_C": 13.1, "notes_on_the_results": {"doubts": ["By r²SCAN+rVV10 at 250 °C its product mostly falls back, so its rate rests on the assumed further step, and would be higher if that is quicker."]}}, "log10_rate_of_the_fastest_reaction_per_site_per_second": {"r²SCAN+rVV10": [3.0, 0.7, -1.7], "rev-vdW-DF2": [0.8, -2.2, -4.1], "optB88-vdW": [3.7, 0.4, -1.6], "spread": [2.9, 2.9, 2.5]}, "other_reactions": [{"equation": "RuCpEt(CO)₂ → Ru(C₅H₅)(CO)₂* + Et*", "doubts": ["Some of these results are doubtful; see the notes after them."], "r²SCAN+rVV10": {"top_eV": -0.41, "reaction_energy_eV": -0.61}, "notes_on_the_results": {"doubts": ["At 250 °C its product mostly falls back.", "Its reaction energy is that of a lower form of the product, to which no way was calculated."]}}, {"equation": "RuCpEt(CO)₂ → Ru(C₅H₅)Et(CO)* + CO*", "r²SCAN+rVV10": {"top_eV": 0.13, "reaction_energy_eV": -0.72}, "notes_on_the_results": {"doubts": ["At 250 °C its product mostly falls back."]}}, {"equation": "RuCpEt(CO)₂ → RuC₇H₅O₂* + C₂H₅*", "doubts": ["Some of these results are doubtful; see the notes after them."], "r²SCAN+rVV10": {"top_eV": 0.28, "reaction_energy_eV": -1.88}, "notes_on_the_results": {"doubts": ["Its reaction energy is that of a lower form of the product, to which no way was calculated."]}}]}, "SiO₂": {"cell": "1.45 nm², 101 atoms before the gas, 1×1 k-points and 540 eV", "doubts": ["Some of these results are doubtful; see the notes after them."], "whole_molecule": {"held_by": "2 hydrogen bonds between its O and the face's H", "shortest_distances_Å": {"its O to the face's H": 1.78}, "bader_charge_of_the_bound_molecule_e": 0.03, "binding_energy_eV": {"r²SCAN+rVV10": -1.08, "rev-vdW-DF2": -0.96, "optB88-vdW": -1.32, "HSE06-D3(BJ)": -1.16, "ωB97M-V": -1.03, "spread": "0.36 eV (33%)"}, "vibrations": "calculated", "desorption": {"log10_prefactor_per_second_at_250_C": 19.2, "log10_rate_constant_per_second": {"r²SCAN+rVV10": [7.8, 10.0, 11.4], "rev-vdW-DF2": [9.1, 11.1, 12.4], "optB88-vdW": [4.9, 7.6, 9.5], "HSE06-D3(BJ)": [6.8, 9.2, 10.8], "ωB97M-V": [8.3, 10.4, 11.8], "spread": [4.2, 3.5, 2.9]}}}, "fastest_reaction_by_r²SCAN+rVV10_at_250_C": {"equation": "O–H* + RuCpEt(CO)₂ → O–Ru(C₅H₅)(CO)₂* + C₂H₆", "doubts": ["Its top is the highest structure on the lowest way through all that DFT's search calculated, and may be no true saddle.", "Some of these results are doubtful; see the notes after them."], "sort": "exchange of its Et with the face's O–H", "lengths_at_its_top_Å": {"O–H, parting": 1.42, "Ru–C, parting": 2.34, "H–C, forming": 1.39, "Ru–O, forming": 3.1}, "barrier_eV": {"r²SCAN+rVV10": 1.19, "rev-vdW-DF2": 1.11, "optB88-vdW": 1.16, "HSE06-D3(BJ)": 1.22, "ωB97M-V": 1.09, "spread": "0.13 eV (11%)"}, "top_eV": {"r²SCAN+rVV10": 0.11, "rev-vdW-DF2": 0.14, "optB88-vdW": -0.16, "HSE06-D3(BJ)": 0.06, "ωB97M-V": 0.06, "spread": "0.30 eV (273%)"}, "reaction_energy_with_the_by_product_in_the_gas_eV": {"r²SCAN+rVV10": -1.17, "rev-vdW-DF2": -1.12, "optB88-vdW": -1.42, "HSE06-D3(BJ)": -1.27, "ωB97M-V": -1.4, "spread": "0.30 eV (26%)"}, "desorption_barrier_of_the_by_product_eV": {"r²SCAN+rVV10": 0.19, "rev-vdW-DF2": 0.16, "optB88-vdW": 0.24, "HSE06-D3(BJ)": 0.19, "ωB97M-V": 0.19, "spread": "0.08 eV (42%)"}, "vibrations": "calculated", "log10_prefactor_per_second_at_250_C": 14.1, "notes_on_the_results": {"doubts": ["An approximate top stands in for its transition state, so its rate is rough."]}}, "log10_rate_of_the_fastest_reaction_per_site_per_second": {"r²SCAN+rVV10": [-2.1, -2.0, -1.8], "rev-vdW-DF2": [-2.5, -2.2, -2.0], "optB88-vdW": [1.0, 0.6, 0.4], "HSE06-D3(BJ)": [-1.5, -1.5, -1.4], "ωB97M-V": [-1.5, -1.4, -1.4], "spread": [3.5, 2.8, 2.4]}, "other_reactions": [{"equation": "O–H* + RuCpEt(CO)₂ → O–RuEt(CO)₂* + CpH", "doubts": ["Some of these results are doubtful; see the notes after them."], "r²SCAN+rVV10": {"top_eV": 0.49, "reaction_energy_with_the_by_product_in_the_gas_eV": 1.08, "the_same_with_the_product_settled_to_a_lower_form_which_the_rates_do_not_use_eV": 0.85}, "notes_on_the_results": {"doubts": ["Its rate has the by-product leave before the product takes its settled form, which has more bonds to the face. If the two go together, the reaction may last more readily than its rate says, by up to 2.1 decades in r²SCAN+rVV10 at 250 °C."]}}, {"equation": "RuCpEt(CO)₂ → Ru(C₅H₅)Et(CO)* + CO", "r²SCAN+rVV10": {"top_eV": 1.34, "reaction_energy_with_the_by_product_in_the_gas_eV": 1.46, "the_same_with_the_product_settled_to_a_lower_form_which_the_rates_do_not_use_eV": 1.31}}], "notes_on_the_results": {"doubts": ["D3's coefficients for Ru switch near these structures, by a step of about 0.08 eV for each such atom, so HSE06-D3(BJ)'s values are less sure."]}}}, "co_reactant_on_the_clean_surface": {"oxidised Ru": {"cell": "1.57 nm², 132 atoms before the gas, 1×1 k-points and 540 eV", "whole_molecule": {"held_by": "no bond or hydrogen bond, going by distances", "shortest_distances_Å": {"its H to the face's Ru": 1.98}, "its_most_stretched_bond": "H–H, by 6%", "bader_charge_of_the_bound_molecule_e": 0.08, "binding_energy_eV": {"r²SCAN+rVV10": -0.27, "rev-vdW-DF2": -0.15, "optB88-vdW": -0.15, "spread": "0.12 eV (44%)"}, "vibrations": "calculated", "desorption": {"log10_rate_constant_per_second": {"r²SCAN+rVV10": ["at once", "at once", "at once"], "rev-vdW-DF2": ["at once", "at once", "at once"], "optB88-vdW": ["at once", "at once", "at once"]}}}, "fastest_reaction_by_r²SCAN+rVV10_at_250_C": {"equation": "OH* + H₂ → H* + H₂O", "sort": "condensation of its H–H with the face's O–H group", "lengths_at_its_top_Å": {"H–H, parting": 0.86, "H–O, forming": 1.56, "Ru–H, forming": 1.87}, "barrier_eV": {"r²SCAN+rVV10": 0.54, "rev-vdW-DF2": 0.55, "optB88-vdW": 0.61, "spread": "0.07 eV (13%)"}, "top_eV": {"r²SCAN+rVV10": 0.27, "rev-vdW-DF2": 0.4, "optB88-vdW": 0.46, "spread": "0.19 eV (70%)"}, "reaction_energy_with_the_by_product_in_the_gas_eV": {"r²SCAN+rVV10": 0.39, "rev-vdW-DF2": 0.43, "optB88-vdW": 0.5, "spread": "0.11 eV (28%)"}, "desorption_barrier_of_the_by_product_eV": {"r²SCAN+rVV10": 1.27, "rev-vdW-DF2": 1.13, "optB88-vdW": 1.16, "spread": "0.14 eV (11%)"}, "vibrations": "calculated", "log10_prefactor_per_second_at_250_C": 12.2}, "log10_rate_of_the_fastest_reaction_per_site_per_second": {"r²SCAN+rVV10": [-0.8, 0.0, 0.5], "rev-vdW-DF2": [-2.4, -1.3, -0.6], "optB88-vdW": [-3.0, -1.8, -1.0], "spread": [2.2, 1.8, 1.5]}, "other_reactions": [{"equation": "H₂ → H* + H*", "r²SCAN+rVV10": {"top_eV": -0.2, "reaction_energy_eV": -0.72}, "notes_on_the_results": {"doubts": ["At 250 °C its product mostly falls back."]}}]}}, "co_reactant_on_what_the_precursor_leaves_at_250_C": {"oxidised Ru": {"the_fragment": "It's the product of RuCpEt(CO)₂ → C₉H₉O₂Ru* + H*, by C–H scission. The fragment is taken as given. By r²SCAN+rVV10 at 250 °C and 10 Pa it forms at 10^2.2 s⁻¹ for each site, and falls back at 10^1.4 s⁻¹. An atom that is called the face's may be the fragment's.", "cell": "1.57 nm², 154 atoms before the gas, 1×1 k-points and 540 eV", "whole_molecule": {"held_by": "no bond or hydrogen bond, going by distances", "shortest_distances_Å": {"its H to the face's C": 3.17}, "bader_charge_of_the_bound_molecule_e": 0.0, "binding_energy_eV": {"r²SCAN+rVV10": -0.03, "rev-vdW-DF2": -0.03, "optB88-vdW": -0.04, "spread": "0.01 eV"}, "vibrations": "calculated", "desorption": {"log10_prefactor_per_second_at_250_C": 11.5, "log10_rate_constant_per_second": {"r²SCAN+rVV10": [12.2, 12.1, 12.0], "rev-vdW-DF2": [12.2, 12.1, 12.0], "optB88-vdW": [12.1, 12.0, 11.9], "spread": [0.1, 0.1, 0.1]}}}, "fastest_reaction_by_r²SCAN+rVV10_at_250_C": {"equation": "Ru(C₅H₅)(C₂H₄)(CO)₂* + H₂ → RuH(C₂H₄)(CO)₂* + CpH", "sort": "transfer of its hydrogen to the fragment's C₅H₅", "lengths_at_its_top_Å": {"H–H, parting": 0.76, "H–C, forming": 2.53, "Ru–H, forming": 2.46}, "barrier_eV": {"r²SCAN+rVV10": 1.34, "rev-vdW-DF2": 1.38, "optB88-vdW": 1.25, "spread": "0.13 eV (10%)"}, "top_eV": {"r²SCAN+rVV10": 1.31, "rev-vdW-DF2": 1.35, "optB88-vdW": 1.21, "spread": "0.14 eV (11%)"}, "reaction_energy_with_the_by_product_in_the_gas_eV": {"r²SCAN+rVV10": 0.23, "rev-vdW-DF2": 0.24, "optB88-vdW": 0.29, "spread": "0.06 eV (26%)"}, "the_same_with_the_product_settled_to_a_lower_form_which_the_rates_do_not_use_eV": {"r²SCAN+rVV10": -0.09, "rev-vdW-DF2": 0.02, "optB88-vdW": 0.04, "spread": "0.13 eV"}, "desorption_barrier_of_the_by_product_eV": {"r²SCAN+rVV10": 0.38, "rev-vdW-DF2": 0.26, "optB88-vdW": 0.42, "spread": "0.16 eV (42%)"}, "vibrations": "calculated", "log10_prefactor_per_second_at_250_C": 11.4}, "log10_rate_of_the_fastest_reaction_per_site_per_second": {"r²SCAN+rVV10": [-10.2, -7.2, -5.1], "rev-vdW-DF2": [-10.7, -7.6, -5.4], "optB88-vdW": [-9.0, -6.2, -4.3], "spread": [1.7, 1.4, 1.1]}}, "SiO₂": {"the_fragment": "It's the product of O–H* + RuCpEt(CO)₂ → O–Ru(C₅H₅)(CO)₂* + C₂H₆. The fragment is taken as given. By r²SCAN+rVV10 at 250 °C and 10 Pa it forms at 10^-2.0 s⁻¹ for each site. That first reaction has doubts of its own. An atom that is called the face's may be the fragment's.", "cell": "1.45 nm², 115 atoms before the gas, 1×1 k-points and 540 eV", "whole_molecule": {"held_by": "no bond or hydrogen bond, going by distances", "shortest_distances_Å": {"its H to the face's H": 2.19}, "bader_charge_of_the_bound_molecule_e": 0.01, "binding_energy_eV": {"r²SCAN+rVV10": -0.1, "rev-vdW-DF2": -0.09, "optB88-vdW": -0.11, "HSE06-D3(BJ)": -0.11, "ωB97M-V": -0.1, "spread": "0.02 eV (20%)"}, "vibrations": "calculated", "desorption": {"log10_rate_constant_per_second": {"r²SCAN+rVV10": ["at once", "at once", "at once"], "rev-vdW-DF2": ["at once", "at once", "at once"], "optB88-vdW": ["at once", "at once", 13.1], "HSE06-D3(BJ)": ["at once", "at once", 13.1], "ωB97M-V": ["at once", "at once", "at once"]}}}, "fastest_reaction_by_r²SCAN+rVV10_at_250_C": {"equation": "Ru(C₅H₅)(CO)₂* + H₂ → RuH(C₅H₅)(CO)₂* + H*, with that H on an atom that held the fragment, and then RuC₇H₆O₂ leaves to the gas", "doubts": ["Some of these results are doubtful; see the notes after them."], "sort": "scission of its H–H bond across the fragment's bond to the face", "lengths_at_its_top_Å": {"H–H, parting": 0.76, "H–O, forming": 2.11, "Ru–H, forming": 2.37}, "barrier_eV": {"r²SCAN+rVV10": 1.15, "rev-vdW-DF2": 1.13, "optB88-vdW": 1.13, "HSE06-D3(BJ)": 1.19, "ωB97M-V": 1.19, "spread": "0.06 eV (5%)"}, "top_eV": {"r²SCAN+rVV10": 1.06, "rev-vdW-DF2": 1.04, "optB88-vdW": 1.02, "HSE06-D3(BJ)": 1.08, "ωB97M-V": 1.09, "spread": "0.07 eV (7%)"}, "reaction_energy_with_the_by_product_in_the_gas_eV": {"r²SCAN+rVV10": 0.25, "rev-vdW-DF2": 0.29, "optB88-vdW": 0.64, "HSE06-D3(BJ)": 0.24, "ωB97M-V": 0.35, "spread": "0.40 eV (160%)"}, "desorption_barrier_of_the_by_product_eV": {"r²SCAN+rVV10": 0.9, "rev-vdW-DF2": 0.83, "optB88-vdW": 1.1, "HSE06-D3(BJ)": 1.02, "ωB97M-V": 0.96, "spread": "0.27 eV (30%)"}, "vibrations": "calculated", "log10_prefactor_per_second_at_250_C": 12.0, "notes_on_the_results": {"doubts": ["Its by-product was taken away and the rest relaxed. A short scan of any bond that held it met nothing harder than the reaction itself, but no saddle was searched for, so the rate is an upper limit."]}}, "log10_rate_of_the_fastest_reaction_per_site_per_second": {"r²SCAN+rVV10": [-8.7, -6.1, -4.4], "rev-vdW-DF2": [-8.5, -6.0, -4.2], "optB88-vdW": [-8.3, -5.8, -4.1], "HSE06-D3(BJ)": [-8.9, -6.3, -4.5], "ωB97M-V": [-9.0, -6.4, -4.6], "spread": [0.7, 0.6, 0.5]}, "other_reactions": [{"equation": "Ru(C₅H₅)(CO)₂* + H₂ → RuH(CO)₂* + CpH", "r²SCAN+rVV10": {"top_eV": 1.81, "reaction_energy_with_the_by_product_in_the_gas_eV": 1.3}, "notes_on_the_results": {"doubts": ["At its path's end the fragment's metal has lost its last bond to the face, which the equation doesn't show."]}}]}}, "comparison": {"about": "These are calculated steps on ideal slabs, and no forecast of whether or where a film grows, even where the methods agree. A rule that we built on such steps called 22 of 50 published cases of selective deposition rightly (44%), where always saying “no selectivity” gets 25. What follows comes from the same states as the rates above. The precursor's uptake is how often an empty site gains it for at least a second. Where the bound molecule stays that long, every collision is assumed to count, less any that a calculated saddle before that state turns back. Otherwise it's the collisions times the chance of its likeliest reaction that leaves its central atom there. It has a range where a product can fall back or carry that atom off, or where the whole molecule, if it ignored its neighbours, would fill most sites but leaves within a second, as the further step that uses that state up takes a second or no time. Where r²SCAN+rVV10 has a by-product leave within that second, its calculated exit is the further step, and gives no range.", "log10_of_the_precursor's_uptake_on_oxidised Ru_over_that_on_SiO₂": {"r²SCAN+rVV10": [5.1, "2.7 to 4.7", "0.1 to 4.0"], "rev-vdW-DF2": ["3.2 to 4.4", "0.0 to 3.6", "-2.1 to 3.0"], "optB88-vdW": [2.7, "-0.2 to 2.9", "-2.0 to 2.5"], "spread": [2.4, 2.9, 2.2]}, "at_250_C": "By r²SCAN+rVV10, on oxidised Ru the precursor is taken up by reacting (RuCpEt(CO)₂ → C₉H₉O₂Ru* + H*, by C–H scission), at about 10^1 s⁻¹, or at about 10^3 s⁻¹ if the product of another path (RuCpEt(CO)₂ → Ru(C₅H₅)(CO)₂* + Et*), which can fall back, is used up at once. On SiO₂ the precursor is taken up by reacting (O–H* + RuCpEt(CO)₂ → O–Ru(C₅H₅)(CO)₂* + C₂H₆), at very roughly 10^-2 s⁻¹. On SiO₂ the top is approximate, so the rate is rough. Its calculated uptake is at least tenfold faster on oxidised Ru by r²SCAN+rVV10, but left undecided between the two by rev-vdW-DF2 and optB88-vdW. It's over 1 s⁻¹ on both by optB88-vdW."}, "run_times": {"about": "Measured hours of all the calculations that this pair draws on, most of which other records share. A card is a GPU.", "programs": ["dft", "dft", "PET-MAD-S 1.6.0", "PET-OMat-S 1.0.0", "dft-python", "dft-python", "simple-dftd3 1.7"], "r²SCAN+rVV10": {"core_hours": 3712.56, "card_hours": 1.01}, "rev-vdW-DF2": {"core_hours": 139.54}, "optB88-vdW": {"core_hours": 159.31}, "HSE06-D3(BJ)": {"core_hours": 2.03, "card_hours": 0.11}, "ωB97M-V": {"core_hours": 4.29, "card_hours": 0.27}, "searches, and other runs": {"core_hours": 1378.73, "card_hours": 0.26}}}